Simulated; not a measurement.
{"formula": "WSe2", "space_group": "P6_3/mmc", "property": "relaxed structure and ground state", "method": {"name": "r²SCAN+D3", "program": "dft", "in_general": "The crystal is relaxed with density functional theory in a plane-wave PAW code, using r²SCAN+D3, with spin. That is r²SCAN, a meta-GGA functional, with the D3(BJ) correction for dispersion forces. DFT starts from a learned potential's guess (PET-MAD or PET-OMat) where that lies near the starting structure, and from the starting structure too where the guess goes far. A few collinear magnetic orders are tried wherever a moment survives, and the relaxation keeps the starting symmetry unless such an order lowers it. All this is at 0 K, for perfectly ordered crystals, without zero-point energy, spin–orbit coupling or a Hubbard U. D3 adds an attraction between pairs of atoms, whose strength goes by their elements and their numbers of neighbours. It is used with Becke–Johnson damping and without its three-body term. D4 has one, but its pair terms differ too, since they depend on charges and have other fitted numbers. In the binding between layers, chains or molecules, that difference outweighed the triples in about half of 38 crystals that we compared. For some elements the pairs' strength can change abruptly with the number of neighbours, which put steps of up to 75 meV per atom in the energies of their measured crystals as we scaled the cells. Such steps turned up with Cr, Mn, Fe, Co, Ni, Ge, Mo, Tc, Ru, Pd, In, Sn, W, Re, Tl and Pb, though seldom with some of them."}, "notes": ["The dispersion term of r²SCAN+D3 can change abruptly with an atom's number of neighbours. As we scaled measured crystals' cells, this put steps of up to 8 meV per atom in the energies of some with W. We didn't check this crystal or its elements' references for such a step. One could make its cell and energy wrong."], "structure": {"cell": {"a": 3.297, "c": 13.076}, "sites": [["W", "2c", "1/3", "2/3", 0.25], ["Se", "4f", "1/3", "2/3", 0.6227]], "relaxed_in": "r²SCAN+D3", "starting_structure": "a measured one from the Crystallography Open Database", "before_relaxation": {"space_group": "P6_3/mmc", "cell": {"a": 3.282, "c": 12.96}, "sites": [["W", "2c", "1/3", "2/3", 0.25], ["Se", "4f", "1/3", "2/3", 0.6211]]}}, "values": {"volume_Å3_per_atom": 20.52, "density_g_per_cm3": 9.22, "formation_energy_eV_per_atom": -0.617, "band_gap_eV": 1.12, "least_direct_gap_eV": 1.61, "magnetic_order": "none"}, "measured": ["Measured at an unlisted temperature: a = 3.282 Å and c = 12.960 Å (Schutte et al., Journal of Solid State Chemistry, 1987; COD 9012193). The relaxed volume is 1.8% larger. In the measured cell, the relaxed fractional coordinates put every atom within 0.03 Å of its measured place."], "notes_on_the_results": {"notes": ["Relaxed WSe₂: space group P6_3/mmc, 6 atoms in the primitive cell, 20.52 Å³ per atom, 9.22 g/cm³", "Neighbours: W has 6 Se at 2.53 Å and 6 W at 3.30 Å [WSe₆ trigonal prism]. Se has 3 W at 2.53 Å.", "The strongest bonds, judged by their lengths, form layers, and the shortest contact between those is Se–Se at 3.73 Å.", "Formation energy: −0.617 eV per atom, from bcc W (space group Im-3m) and trigonal Se (space group P3_121).", "Magnetism: no moments survive from a start with parallel spins.", "Band gap (r²SCAN+D3): 1.12 eV, indirect, from Γ to a point near k = (0.18, 0.18, 0). The least direct gap is 1.61 eV, at K. Here k is in the reciprocal axes of the conventional cell."]}, "run_times": {"this_calculation": ["r²SCAN+D3 single point (6 atoms, 98 k-points, spin-polarised): 7 s on 4 vCPUs (Intel Xeon).", "r²SCAN+D3 relaxation, 3 runs (6 atoms): from 12 s (98 k-points, 8 steps) to 21 s (363 k-points, 4 steps) on 4 vCPUs (Intel Xeon), summing to 45 s.", "r²SCAN+D3 single point with band energies, 3 runs (6 atoms, 98 k-points): from 3 s (bands at 27 k-points) to 6 s (bands at 14 k-points) on 4 vCPUs, summing to 15 s.", "s-dftd3, D3 dispersion energies at several volumes (6 atoms): 1 s on 4 vCPUs (AMD EPYC).", "Together these used 4.5 vCPU-minutes."]}}